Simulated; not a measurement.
{"formula": "Ti6Co7Ga16", "space_group": "I4/mmm", "property": "magnetic ground state among collinear orders", "method": {"name": "r²SCAN", "program": "dft", "known_error": "On metals of V to Ni other than oxides and halides in our tests, it told rightly whether a magnet has a net moment or is an antiferromagnet in 82 of 96, made strong magnets' net moments 14% too large on average, and gave moments to 13 of 22 that have no magnetic order. Its competing phases and elements may have used one too. Put on one zero, their energies agreed within 0.13 meV per atom in nine of ten, but about one magnetic run in fifty ended in another state."}, "notes": ["The moments are spins alone, and a site's is that within a sphere whose radius is about 0.4 of its atom's shortest bond.", "A label such as Ti2 counts that element's sites, in the structure's order.", "Moments that are too large can reverse the polarisation's sign, as they do in iron.", "r²SCAN puts the magnetic metals Cr, Fe and Co too low in energy beside many of their compounds, so one that has been made can seem unstable, most of all where that element is among its competing phases.", "In our tests r²SCAN made most magnetic metals' net moments too large, a few by over half. A weak moment can be several times too large, and even a large one may not be real."], "caution": "Some of these results are doubtful; see the notes after them.", "structure": {"cell": {"a": 8.311, "c": 11.599}, "sites": [["Ti", "4e", 0, 0, 0.3121], ["Ti", "8h", 0.2968, 0.2968, 0], ["Co", "2a", 0, 0, 0], ["Co", "4c", 0, 0.5, 0], ["Co", "8f", 0.25, 0.25, 0.25], ["Ga", "16n", 0, 0.2431, 0.1216], ["Ga", "16n", 0, 0.3089, 0.3465]], "relaxed_in": "r²SCAN", "starting_structure": "a calculated one from the Materials Project"}, "values": {"magnetic_order": "ferrimagnetic", "kind_of_order_is_decided_in_this_method": true, "net_moment_μB_per_formula_unit": 2.48, "magnetisation_T": 0.072, "site_moments_μB": {"Ti2": 0.07, "Ti1": 0.32, "Co1": -0.52, "Co3": 0.64, "Co2": -0.38}, "spin_polarisation_at_fermi_level_percent": -60, "list_of_orders": [{"order": "the ground state's order (spins opposed in all of the Co–Ti pairs at 3.53 Å, 2/3 of the Co–Co pairs at 4.13 Å and none at 5.85 Å)", "energy_meV_per_magnetic_atom": -1.2}, {"order": "spins opposed in all of the Co–Ti pairs at 3.53 Å, 1/3 of the Co–Co pairs at 4.13 Å and none at 5.85 Å (0.3 μB on Co)", "energy_meV_per_magnetic_atom": 0.0}, {"order": "spins opposed in all of the Co–Ti pairs at 3.53 Å, 4/9 of the Co–Co pairs at 4.13 Å and none at 5.85 Å (0.4 μB on only 5/7 of the Co)", "energy_meV_per_magnetic_atom": 0.0}]}, "ground_state": {"method": "r²SCAN", "program": "dft", "energy_above_hull_meV_per_atom": 67}, "notes_on_the_results": {"notes": ["By their coarse meshes of k-points, the list's energies can be several meV off.", "The polarisation is averaged over about 0.1 eV, and is negative since it favours the minority spin.", "The crystal's relaxation began in space group Fm-3m with 29 atoms in the primitive cell, and didn't keep that symmetry.", "Spins are opposed in all of the Co1–Co3 pairs at 4.13 Å and in all of the Co2–Co3 pairs at 4.13 Å. DFT often gives a metal weak moments that the real one lacks, so this one's may not be real.", "This is the lowest state found from 41 collinear starts. The list's distances and energies, per Co, are from rougher runs with fewer k-points, on the structure relaxed from parallel spins. With the two compared states relaxed and with the full k-points, this state lies 7.4 meV per Co below the state that parallel spins led to. Some spins of a parallel start turned over by themselves, so there is no relaxed parallel state to compare with. The list leaves out further states, from +4.6 up."]}}